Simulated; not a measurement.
{"pair": "Ba–Pt", "atomic_numbers": [56, 78], "series": ["Short-range repulsion between Ba and another atom", "Short-range repulsion between Pt and another atom"], "about": "The energy of two neutral atoms as they're pushed together, over that of the separate atoms in the same method. It sets how an ion scatters and slows in plasma etching, sputtering and implantation. Each value is that of the lowest electronic state found with the nuclei at rest. A real collision can be too fast to stay in that state, and can eject electrons, and in a solid the neighbours change the last few eV.", "method": "All-electron calculations in PySCF, spin-unrestricted, with scalar relativity (spin-free X2C), Gaussian nuclei, density fitting and no spin–orbit coupling. The basis is Dyall's uncontracted all-electron triple-zeta one, to which we added even-tempered diffuse functions, and d and f functions in its gaps. It has no counterpoise correction. Of the functionals, r²SCAN is the main one, and only ωB97M-V has a term for dispersion.", "search": "At each distance r²SCAN searched the spins and the numbers of filled σ, π, δ and φ orbitals, in the like double-zeta basis, with real orbitals and the symmetry C2v. It moved one electron at a time, tried the neighbouring distances' configurations and orbitals, and tried opposite spins on the two atoms. The other methods ranked up to twelve of its configurations within 2 eV of its lowest, in that basis. Its own lowest few and each of theirs were then run in the triple-zeta basis, where each method gives its lowest. They all start from r²SCAN's orbitals, so they can miss a state that it puts higher or lacks, as where Hartree–Fock would part the two spins further, or slide into another of the same symmetry. No solution's stability was tested, so one may be a saddle point, and too high. For each free atom, up to eight within 2 eV were run in every method. A d-block atom was also run from every high-spin filling of its s and d orbitals, and of their hybrids. Under about 100 eV, Hartree–Fock then made a like search of its own for the pair, and gives the lower of its two results. MP2 and CCSD(T) weren't run on that search's states.", "correlated_methods": "CCSD(T) is unrestricted MP2 in the triple-zeta basis, plus the difference between CCSD(T) and MP2 in the double-zeta one, without its highest empty orbitals. For the pair it's the lowest over the configurations that are lowest in r²SCAN, ωB97M-V or MP2. A run with an amplitude over 0.6 has broken down, and isn't counted, for the pair or for an atom. CCSD(T) also needs the same Hartree–Fock determinant in both bases. So under 100 eV it isn't given where a jump in the difference between their MP2 correlation energies suggests otherwise, as at about 0.2% of points. MP2 and CCSD(T) correlate the outer 20 of the 134 electrons, and are given only at distances where a gap still lies between those and the rest. In MP2 tests of four heavy pairs that freeze shallow shells, that raised the repulsion by up to 4% at 20 to 110 eV, and by up to 16% at a few eV.", "formulas": "ZBL, Kr–C and Molière aren't calculations of this pair. They're the general screened Coulomb formulas that simulators of sputtering and implantation use, with the last two on Firsov's screening length, as in SDTrimSP's manual (Mutzke et al., report IPP 2019-02).", "numerical_checks": "A sample of 89 pairs was searched again, about twice as widely. Atoms with open d shells are the hardest to search, and there is one such atom in 39 of those pairs, and two in 14. Of the sample's 1845 distances, the second search was over 0.05 eV lower at 5 (at worst by 0.08 eV, for Mg–La at 2.2 Å, or 4% of its energy of 2.11 eV), and the first at 4 (at worst by 0.12 eV, for Br–Zr at 2 Å, or 7.1% of its energy of -1.67 eV). At 24 test geometries of 12 pairs, a much finer grid, exact integrals on the same density, and dropping fewer nearly dependent functions each moved r²SCAN's repulsion by at most 0.004 eV, and at most 0.7%.", "lab_check": "This sort of pair hasn't been checked against measurements, which we have only for pairs of noble gases. Pairs of noble gases missed our check against 26 curves of 14 pairs, which were fitted to the scattering of fast beams between 1954 and 1974, and mostly come from one review (Leonas, Sov. Phys. Usp. 15, 266 (1973)). At the middles of those curves, from 0.4 to 78 eV, r²SCAN's closest approach is off by a mean 5.4% (the mark was 5%, the signed mean is +3.7% and the worst 13%), CCSD(T)'s by 5.4% and the ZBL formula's by 9.7%. In its changes between pairs, of a mean 0.61 Å, r²SCAN is off by 21% (the mark was a third), with the right sign in 219 of the 222 over 0.1 Å.", "doubts": ["All the methods lack spin–orbit coupling, which is strong in Pt. In rough tests of six pairs with W, Pt, Pb or Bi (smeared r²SCAN without spin, in the double-zeta basis), it raised the repulsion by 8 to 48% at 2 to 5 eV, and moved it by up to 5% near 35 eV, and by at most 0.6% over 200 eV. So the last few eV are probably too low, and the free atom's spin needn't be the real one's.", "Some of these results are doubtful; see the notes after them."], "free_atoms_in_r²SCAN": {"Ba": {"spin": 0, "highest_filled_level_eV": -3.21}, "Pt": {"spin": 2, "highest_filled_level_eV": -5.54}}, "energies_eV": [{"distance_Å": 0.4, "r²SCAN": 9085.8, "LDA": 9064.8, "PBE0": 9081.5, "ωB97M-V": 9086.4, "Hartree–Fock": 9097.5, "ZBL": 10216.9, "Kr–C": 8779.6, "Molière": 10713.3}, {"distance_Å": 0.45, "r²SCAN": 6347.7, "LDA": 6330.5, "PBE0": 6345.3, "ωB97M-V": 6349.5, "Hartree–Fock": 6361.2, "MP2": 6356.6, "CCSD(T)": 6357.8, "ZBL": 7181.6, "Kr–C": 6085.9, "Molière": 7710.8}, {"distance_Å": 0.5, "r²SCAN": 4589.1, "LDA": 4573.9, "PBE0": 4588.0, "ωB97M-V": 4591.7, "Hartree–Fock": 4605.3, "MP2": 4599.3, "CCSD(T)": 4601.0, "ZBL": 5164.4, "Kr–C": 4315.3, "Molière": 5632.4}, {"distance_Å": 0.6, "r²SCAN": 2546.4, "LDA": 2533.7, "PBE0": 2546.5, "ωB97M-V": 2549.8, "Hartree–Fock": 2566.5, "MP2": 2559.2, "CCSD(T)": 2561.0, "ZBL": 2815.5, "Kr–C": 2288.5, "Molière": 3101.9}, {"distance_Å": 0.7, "r²SCAN": 1465.0, "LDA": 1455.0, "PBE0": 1466.1, "ωB97M-V": 1468.6, "Hartree–Fock": 1485.0, "MP2": 1474.0, "CCSD(T)": 1477.4, "ZBL": 1618.4, "Kr–C": 1279.6, "Molière": 1759.9}, {"distance_Å": 0.8, "r²SCAN": 880.2, "LDA": 872.1, "PBE0": 881.1, "ωB97M-V": 883.3, "Hartree–Fock": 896.6, "MP2": 887.4, "CCSD(T)": 889.7, "ZBL": 968.0, "Kr–C": 742.7, "Molière": 1019.8}, {"distance_Å": 0.9, "r²SCAN": 544.9, "LDA": 537.5, "PBE0": 545.5, "ωB97M-V": 547.3, "Hartree–Fock": 559.3, "MP2": 550.5, "CCSD(T)": 552.6, "ZBL": 597.8, "Kr–C": 442.6, "Molière": 600.4}, {"distance_Å": 1.0, "r²SCAN": 338.1, "LDA": 332.3, "PBE0": 338.7, "ωB97M-V": 340.0, "Hartree–Fock": 350.1, "MP2": 342.0, "CCSD(T)": 344.1, "ZBL": 379.3, "Kr–C": 269.0, "Molière": 357.9}, {"distance_Å": 1.1, "r²SCAN": 210.3, "LDA": 205.9, "PBE0": 210.9, "ωB97M-V": 211.8, "Hartree–Fock": 219.6, "MP2": 213.2, "CCSD(T)": 214.7, "ZBL": 246.5, "Kr–C": 165.8, "Molière": 215.5}, {"distance_Å": 1.2, "r²SCAN": 131.0, "LDA": 127.6, "PBE0": 131.6, "ωB97M-V": 132.4, "Hartree–Fock": 138.5, "MP2": 133.1, "CCSD(T)": 134.4, "ZBL": 163.6, "Kr–C": 103.3, "Molière": 130.9}, {"distance_Å": 1.3, "r²SCAN": 81.49, "LDA": 78.8, "PBE0": 82.08, "ωB97M-V": 82.75, "Hartree–Fock": 87.84, "MP2": 82.83, "CCSD(T)": 84.03, "ZBL": 110.8, "Kr–C": 64.93, "Molière": 80.02}, {"distance_Å": 1.4, "r²SCAN": 50.07, "LDA": 47.86, "PBE0": 50.68, "ωB97M-V": 51.3, "Hartree–Fock": 55.73, "MP2": 50.92, "CCSD(T)": 52.1, "ZBL": 76.31, "Kr–C": 41.1, "Molière": 49.22}, {"distance_Å": 1.5, "r²SCAN": 29.89, "LDA": 28.01, "PBE0": 30.51, "ωB97M-V": 31.13, "Hartree–Fock": 35.14, "MP2": 30.39, "CCSD(T)": 31.57, "ZBL": 53.41, "Kr–C": 26.16, "Molière": 30.43}, {"distance_Å": 1.6, "r²SCAN": 16.82, "LDA": 15.18, "PBE0": 17.47, "ωB97M-V": 18.09, "Hartree–Fock": 21.86, "MP2": 17.08, "CCSD(T)": 18.27, "ZBL": 37.91, "Kr–C": 16.73, "Molière": 18.89}, {"distance_Å": 1.8, "r²SCAN": 2.92, "LDA": 1.608, "PBE0": 3.631, "ωB97M-V": 4.3, "Hartree–Fock": 7.715, "MP2": 2.892, "CCSD(T)": 4.105, "ZBL": 19.8, "Kr–C": 6.929, "Molière": 7.369}, {"distance_Å": 2.0, "r²SCAN": -2.684, "LDA": -3.8, "PBE0": -1.925, "ωB97M-V": -1.223, "Hartree–Fock": 2.021, "MP2": -2.856, "CCSD(T)": -1.662, "ZBL": 10.74, "Kr–C": 2.906, "Molière": 2.91}, {"distance_Å": 2.2, "r²SCAN": -4.718, "LDA": -5.705, "PBE0": -3.945, "ωB97M-V": -3.24, "Hartree–Fock": -0.107, "MP2": -4.912, "CCSD(T)": -3.83, "ZBL": 5.991, "Kr–C": 1.231, "Molière": 1.161}], "closest_approach": {"about": "The turning point of a head-on collision with that energy in the centre-of-mass frame, by interpolating each method's energies.", "values": [{"energy_eV": 1, "distance_Å": {"r²SCAN": 1.85, "LDA": 1.816, "PBE0": 1.872, "ωB97M-V": 1.895, "Hartree–Fock": 2.057, "MP2": 1.848, "CCSD(T)": 1.884, "ZBL": 2.855, "Kr–C": 2.249, "Molière": 2.233}, "formulas'_errors_in_%_of_r²SCAN's_distance": {"ZBL": 54.3, "Kr–C": 21.5, "Molière": 20.7}, "of_the_methods_but_Hartree–Fock": {"spread_in_%_of_r²SCAN's_distance": 4.3, "against_ZBL": "all stop the atoms closer together"}}, {"energy_eV": 3, "distance_Å": {"r²SCAN": 1.798, "LDA": 1.768, "PBE0": 1.816, "ωB97M-V": 1.833, "Hartree–Fock": 1.954, "MP2": 1.797, "CCSD(T)": 1.827, "ZBL": 2.447, "Kr–C": 1.993, "Molière": 1.993}, "formulas'_errors_in_%_of_r²SCAN's_distance": {"ZBL": 36.1, "Kr–C": 10.8, "Molière": 10.9}, "of_the_methods_but_Hartree–Fock": {"spread_in_%_of_r²SCAN's_distance": 3.6, "against_ZBL": "all stop the atoms closer together"}}, {"energy_eV": 10, "distance_Å": {"r²SCAN": 1.676, "LDA": 1.657, "PBE0": 1.685, "ωB97M-V": 1.695, "Hartree–Fock": 1.754, "MP2": 1.678, "CCSD(T)": 1.694, "ZBL": 2.024, "Kr–C": 1.716, "Molière": 1.735}, "formulas'_errors_in_%_of_r²SCAN's_distance": {"ZBL": 20.7, "Kr–C": 2.4, "Molière": 3.5}, "of_the_methods_but_Hartree–Fock": {"spread_in_%_of_r²SCAN's_distance": 2.2, "against_ZBL": "all stop the atoms closer together"}}, {"energy_eV": 30, "distance_Å": {"r²SCAN": 1.499, "LDA": 1.488, "PBE0": 1.503, "ωB97M-V": 1.507, "Hartree–Fock": 1.534, "MP2": 1.502, "CCSD(T)": 1.51, "ZBL": 1.67, "Kr–C": 1.47, "Molière": 1.503}, "formulas'_errors_in_%_of_r²SCAN's_distance": {"ZBL": 11.4, "Kr–C": -2.0, "Molière": 0.2}, "of_the_methods_but_Hartree–Fock": {"spread_in_%_of_r²SCAN's_distance": 1.5, "against_ZBL": "all stop the atoms closer together"}}, {"energy_eV": 100, "distance_Å": {"r²SCAN": 1.257, "LDA": 1.251, "PBE0": 1.258, "ωB97M-V": 1.26, "Hartree–Fock": 1.271, "MP2": 1.26, "CCSD(T)": 1.263, "ZBL": 1.327, "Kr–C": 1.207, "Molière": 1.255}, "formulas'_errors_in_%_of_r²SCAN's_distance": {"ZBL": 5.6, "Kr–C": -4.0, "Molière": -0.2}, "of_the_methods_but_Hartree–Fock": {"spread_in_%_of_r²SCAN's_distance": 1.0, "against_ZBL": "all stop the atoms closer together"}}, {"energy_eV": 300, "distance_Å": {"r²SCAN": 1.025, "LDA": 1.021, "PBE0": 1.026, "ωB97M-V": 1.026, "Hartree–Fock": 1.033, "MP2": 1.028, "CCSD(T)": 1.029, "ZBL": 1.054, "Kr–C": 0.978, "Molière": 1.035}, "formulas'_errors_in_%_of_r²SCAN's_distance": {"ZBL": 2.8, "Kr–C": -4.6, "Molière": 0.9}, "of_the_methods_but_Hartree–Fock": {"spread_in_%_of_r²SCAN's_distance": 0.7, "against_ZBL": "all stop the atoms closer together"}}, {"energy_eV": 1000, "distance_Å": {"r²SCAN": 0.774, "LDA": 0.773, "PBE0": 0.775, "ωB97M-V": 0.775, "Hartree–Fock": 0.778, "MP2": 0.776, "CCSD(T)": 0.776, "ZBL": 0.793, "Kr–C": 0.745, "Molière": 0.804}, "formulas'_errors_in_%_of_r²SCAN's_distance": {"ZBL": 2.5, "Kr–C": -3.8, "Molière": 3.8}, "of_the_methods_but_Hartree–Fock": {"spread_in_%_of_r²SCAN's_distance": 0.5, "against_ZBL": "all stop the atoms closer together"}}, {"energy_eV": 3000, "distance_Å": {"r²SCAN": 0.571, "LDA": 0.57, "PBE0": 0.571, "ωB97M-V": 0.571, "Hartree–Fock": 0.572, "MP2": 0.572, "CCSD(T)": 0.572, "ZBL": 0.589, "Kr–C": 0.556, "Molière": 0.606}, "formulas'_errors_in_%_of_r²SCAN's_distance": {"ZBL": 3.1, "Kr–C": -2.7, "Molière": 6.0}, "of_the_methods_but_Hartree–Fock": {"spread_in_%_of_r²SCAN's_distance": 0.3, "against_ZBL": "all stop the atoms closer together"}}]}, "momentum_transfer_cross_section": {"about": "The classical scattering integral of 1 − cos θ over the impact area, at that energy in the centre-of-mass frame, by our own quadrature. A calculated curve counts only where it's positive, so the pair's attraction is left out. The nuclear stopping is the energy that the moving atom loses to one at rest, integrated over the impact area, and so is that area times half its loss in a head-on collision. It's for the elements' mean masses, and leaves out electronic stopping.", "values": [{"energy_eV": 100, "area_Å²": {"r²SCAN": 5.6, "LDA": 5.54, "PBE0": 5.61, "ωB97M-V": 5.62, "Hartree–Fock": 5.72, "MP2": 5.63, "CCSD(T)": 5.65, "ZBL": 6.33, "Kr–C": 5.14, "Molière": 5.49}, "formulas'_errors_in_%_of_r²SCAN's_area": {"ZBL": 13.0, "Kr–C": -8.2, "Molière": -2.0}, "nuclear_stopping": {"Ba on Pt": {"energy_in_the_laboratory_eV": 170, "eV_Å²": {"r²SCAN": 463.0, "ZBL": 523.0}}, "Pt on Ba": {"energy_in_the_laboratory_eV": 242, "eV_Å²": {"r²SCAN": 657.0, "ZBL": 743.0}}}}, {"energy_eV": 300, "area_Å²": {"r²SCAN": 3.82, "LDA": 3.79, "PBE0": 3.82, "ωB97M-V": 3.82, "Hartree–Fock": 3.87, "MP2": 3.84, "CCSD(T)": 3.84, "ZBL": 4.06, "Kr–C": 3.46, "Molière": 3.82}, "formulas'_errors_in_%_of_r²SCAN's_area": {"ZBL": 6.3, "Kr–C": -9.4, "Molière": 0.0}, "nuclear_stopping": {"Ba on Pt": {"energy_in_the_laboratory_eV": 511, "eV_Å²": {"r²SCAN": 946.0, "ZBL": 1010.0}}, "Pt on Ba": {"energy_in_the_laboratory_eV": 726, "eV_Å²": {"r²SCAN": 1340.0, "ZBL": 1430.0}}}}, {"energy_eV": 1000, "area_Å²": {"r²SCAN": 2.27, "LDA": 2.26, "PBE0": 2.27, "ωB97M-V": 2.27, "Hartree–Fock": 2.29, "MP2": 2.28, "CCSD(T)": 2.28, "ZBL": 2.36, "Kr–C": 2.07, "Molière": 2.38}, "formulas'_errors_in_%_of_r²SCAN's_area": {"ZBL": 3.9, "Kr–C": -8.8, "Molière": 4.8}, "nuclear_stopping": {"Ba on Pt": {"energy_in_the_laboratory_eV": 1704, "eV_Å²": {"r²SCAN": 1880.0, "ZBL": 1950.0}}, "Pt on Ba": {"energy_in_the_laboratory_eV": 2421, "eV_Å²": {"r²SCAN": 2670.0, "ZBL": 2770.0}}}}, {"energy_eV": 3000, "area_Å²": {"r²SCAN": 1.28, "LDA": 1.28, "PBE0": 1.28, "ωB97M-V": 1.28, "Hartree–Fock": 1.29, "MP2": 1.28, "CCSD(T)": 1.28, "ZBL": 1.35, "Kr–C": 1.2, "Molière": 1.41}, "formulas'_errors_in_%_of_r²SCAN's_area": {"ZBL": 5.2, "Kr–C": -6.5, "Molière": 10.5}, "nuclear_stopping": {"Ba on Pt": {"energy_in_the_laboratory_eV": 5112, "eV_Å²": {"r²SCAN": 3170.0, "ZBL": 3330.0}}, "Pt on Ba": {"energy_in_the_laboratory_eV": 7262, "eV_Å²": {"r²SCAN": 4500.0, "ZBL": 4740.0}}}}]}, "electronic_states": {"about": "In r²SCAN. The screening is the energy as a share of the bare nuclei's repulsion. The spin is the excess of electrons with one spin over those with the other, or 2S. Where S² is well over S(S + 1), the determinant mixes several spin states, and its spin needn't be the true ground state's. Other methods' spins are given where their lowest configuration's differs. A dipole is positive if the second atom's end is. The next configuration's energy is over the lowest's, and is given only where one that was run lies within 1 eV. It has to differ in its numbers of σ, π, δ or φ electrons, or of doubly filled orbitals.", "values": [{"distance_Å": 0.4, "screening": 0.0578, "electrons": "46 σ, 54 π, 26 δ, 8 φ", "spin": 4, "S²": 6.01, "highest_filled_level_eV": -3.83, "dipole_D": -2.45, "next_configuration_eV": 0.32, "starts_tried": 22}, {"distance_Å": 0.45, "screening": 0.0454, "electrons": "46 σ, 54 π, 26 δ, 8 φ", "spin": 4, "S²": 6.01, "highest_filled_level_eV": -4.29, "dipole_D": -3.49, "next_configuration_eV": 0.76, "starts_tried": 23}, {"distance_Å": 0.5, "screening": 0.0365, "electrons": "46 σ, 53 π, 27 δ, 8 φ", "spin": 2, "S²": 2.01, "highest_filled_level_eV": -3.63, "dipole_D": -1.28, "spin_in_other_methods": {"LDA": 0, "MP2": 0}, "next_configuration_eV": 0.27, "starts_tried": 21}, {"distance_Å": 0.6, "screening": 0.0243, "electrons": "46 σ, 54 π, 26 δ, 8 φ", "spin": 4, "S²": 6.01, "highest_filled_level_eV": -4.44, "dipole_D": -3.34, "starts_tried": 27}, {"distance_Å": 0.7, "screening": 0.0163, "electrons": "46 σ, 56 π, 27 δ, 5 φ", "spin": 2, "S²": 2.01, "highest_filled_level_eV": -2.75, "dipole_D": -2.34, "spin_in_other_methods": {"Hartree–Fock": 4}, "starts_tried": 34}, {"distance_Å": 0.8, "screening": 0.0112, "electrons": "47 σ, 57 π, 26 δ, 4 φ", "spin": 4, "S²": 6.01, "highest_filled_level_eV": -2.54, "dipole_D": 0.97, "next_configuration_eV": 0.28, "starts_tried": 27}, {"distance_Å": 0.9, "screening": 0.0078, "electrons": "50 σ, 56 π, 24 δ, 4 φ", "spin": 0, "S²": 0.0, "highest_filled_level_eV": -3.1, "dipole_D": 1.57, "spin_in_other_methods": {"Hartree–Fock": 2}, "next_configuration_eV": 0.76, "starts_tried": 17}, {"distance_Å": 1.0, "screening": 0.00538, "electrons": "50 σ, 56 π, 24 δ, 4 φ", "spin": 0, "S²": 0.0, "highest_filled_level_eV": -3.29, "dipole_D": -2.04, "starts_tried": 14}, {"distance_Å": 1.1, "screening": 0.00368, "electrons": "50 σ, 56 π, 24 δ, 4 φ", "spin": 0, "S²": 0.0, "highest_filled_level_eV": -3.26, "dipole_D": -4.15, "starts_tried": 12}, {"distance_Å": 1.2, "screening": 0.0025, "electrons": "50 σ, 56 π, 24 δ, 4 φ", "spin": 0, "S²": 0.0, "highest_filled_level_eV": -3.18, "dipole_D": -5.26, "starts_tried": 12}, {"distance_Å": 1.3, "screening": 0.00168, "electrons": "50 σ, 56 π, 24 δ, 4 φ", "spin": 0, "S²": 0.0, "highest_filled_level_eV": -3.1, "dipole_D": -5.86, "starts_tried": 12}, {"distance_Å": 1.4, "screening": 0.00111, "electrons": "50 σ, 56 π, 24 δ, 4 φ", "spin": 0, "S²": 0.0, "highest_filled_level_eV": -3.06, "dipole_D": -6.16, "starts_tried": 12}, {"distance_Å": 1.5, "screening": 0.000713, "electrons": "50 σ, 56 π, 24 δ, 4 φ", "spin": 0, "S²": 0.0, "highest_filled_level_eV": -3.06, "dipole_D": -6.31, "starts_tried": 12}, {"distance_Å": 1.6, "screening": 0.000428, "electrons": "50 σ, 56 π, 24 δ, 4 φ", "spin": 0, "S²": 0.0, "highest_filled_level_eV": -3.09, "dipole_D": -6.38, "starts_tried": 12}, {"distance_Å": 1.8, "screening": 8.36e-05, "electrons": "50 σ, 56 π, 24 δ, 4 φ", "spin": 0, "S²": 0.0, "highest_filled_level_eV": -3.27, "dipole_D": -6.48, "starts_tried": 12}, {"distance_Å": 2.0, "screening": -8.53e-05, "electrons": "50 σ, 56 π, 24 δ, 4 φ", "spin": 0, "S²": 0.0, "highest_filled_level_eV": -3.54, "dipole_D": -6.78, "starts_tried": 12}, {"distance_Å": 2.2, "screening": -0.000165, "electrons": "50 σ, 56 π, 24 δ, 4 φ", "spin": 0, "S²": 0.0, "highest_filled_level_eV": -3.78, "dipole_D": -7.37, "starts_tried": 14}]}, "convergence_with_the_basis": [{"distance_Å": 0.6, "r²SCAN_eV": {"double_zeta": 2599.4, "triple_zeta": 2546.4, "quadruple_zeta": 2530.7}, "triple_over_quadruple_in_%": 0.6}, {"distance_Å": 1.0, "r²SCAN_eV": {"double_zeta": 346.6, "triple_zeta": 338.1, "quadruple_zeta": 335.6}, "triple_over_quadruple_in_%": 0.8}, {"distance_Å": 1.5, "r²SCAN_eV": {"double_zeta": 30.94, "triple_zeta": 29.89, "quadruple_zeta": 29.5}, "triple_over_quadruple_in_%": 1.3}, {"distance_Å": 1.8, "r²SCAN_eV": {"double_zeta": 3.229, "triple_zeta": 2.92, "quadruple_zeta": 2.783}, "triple_over_quadruple_in_%": 4.9}], "against_VASP": {"about": "How close VASP's PAW files can come. These are other runs than those above: r²SCAN without spin and with Fermi smearing of 0.3 eV, for the pair and its atoms, so that both codes treat spin and occupations alike. The values are free energies. VASP had its PBE-made files, a cubic box of 11 Å and the stated cutoff. Its error is against PySCF with all electrons, and includes those of its frozen cores, its overlapping spheres, its cutoff and its box, and that of PySCF's basis. The box's reached 3.5% in tests with Cs, at 3 eV. VASP's error is given as a percentage only where the all-electron repulsion is over 3 eV. A null is a run that didn't converge or finish, as VASP's may not where its spheres overlap far.", "values": [{"distance_Å": 1.1, "all_electrons_eV": 210.7, "VASP_eV": {"Ba_sv and Pt at 400 eV": 187.2, "Ba_sv and Pt_pv at 400 eV": 251.5, "Ba_sv_GW and Pt_sv_GW at 900 eV": 206.2}, "error_in_%": {"Ba_sv and Pt at 400 eV": -11.2, "Ba_sv and Pt_pv at 400 eV": 19.4, "Ba_sv_GW and Pt_sv_GW at 900 eV": -2.1}}, {"distance_Å": 1.2, "all_electrons_eV": 131.4, "VASP_eV": {"Ba_sv and Pt at 400 eV": 133.0, "Ba_sv and Pt_pv at 400 eV": 172.5, "Ba_sv_GW and Pt_sv_GW at 900 eV": 132.6}, "error_in_%": {"Ba_sv and Pt at 400 eV": 1.2, "Ba_sv and Pt_pv at 400 eV": 31.3, "Ba_sv_GW and Pt_sv_GW at 900 eV": 0.9}}, {"distance_Å": 1.3, "all_electrons_eV": 81.83, "VASP_eV": {"Ba_sv and Pt at 400 eV": 94.06, "Ba_sv and Pt_pv at 400 eV": 115.0, "Ba_sv_GW and Pt_sv_GW at 900 eV": 83.78}, "error_in_%": {"Ba_sv and Pt at 400 eV": 15.0, "Ba_sv and Pt_pv at 400 eV": 40.6, "Ba_sv_GW and Pt_sv_GW at 900 eV": 2.4}}, {"distance_Å": 1.4, "all_electrons_eV": 50.41, "VASP_eV": {"Ba_sv and Pt at 400 eV": 64.17, "Ba_sv and Pt_pv at 400 eV": 74.2, "Ba_sv_GW and Pt_sv_GW at 900 eV": 51.8}, "error_in_%": {"Ba_sv and Pt at 400 eV": 27.3, "Ba_sv and Pt_pv at 400 eV": 47.2, "Ba_sv_GW and Pt_sv_GW at 900 eV": 2.8}}, {"distance_Å": 1.5, "all_electrons_eV": 30.23, "VASP_eV": {"Ba_sv and Pt at 400 eV": 41.75, "Ba_sv and Pt_pv at 400 eV": 46.1, "Ba_sv_GW and Pt_sv_GW at 900 eV": 30.99}, "error_in_%": {"Ba_sv and Pt at 400 eV": 38.1, "Ba_sv and Pt_pv at 400 eV": 52.5, "Ba_sv_GW and Pt_sv_GW at 900 eV": 2.5}}, {"distance_Å": 1.6, "all_electrons_eV": 17.17, "VASP_eV": {"Ba_sv and Pt at 400 eV": 25.73, "Ba_sv and Pt_pv at 400 eV": 27.41, "Ba_sv_GW and Pt_sv_GW at 900 eV": 17.52}, "error_in_%": {"Ba_sv and Pt at 400 eV": 49.9, "Ba_sv and Pt_pv at 400 eV": 59.7, "Ba_sv_GW and Pt_sv_GW at 900 eV": 2.1}}, {"distance_Å": 1.8, "all_electrons_eV": 3.288, "VASP_eV": {"Ba_sv and Pt at 400 eV": 7.405, "Ba_sv and Pt_pv at 400 eV": 7.59, "Ba_sv_GW and Pt_sv_GW at 900 eV": 3.357}, "error_in_%": {"Ba_sv and Pt at 400 eV": 125.3, "Ba_sv and Pt_pv at 400 eV": 130.9, "Ba_sv_GW and Pt_sv_GW at 900 eV": 2.1}}, {"distance_Å": 2.0, "all_electrons_eV": -2.299, "VASP_eV": {"Ba_sv and Pt at 400 eV": -0.345, "Ba_sv and Pt_pv at 400 eV": -0.341, "Ba_sv_GW and Pt_sv_GW at 900 eV": -2.258}}, {"distance_Å": 2.2, "all_electrons_eV": -4.327, "VASP_eV": {"Ba_sv and Pt at 400 eV": -3.353, "Ba_sv and Pt_pv at 400 eV": -3.385, "Ba_sv_GW and Pt_sv_GW at 900 eV": -4.284}}, {"distance_Å": 2.4, "all_electrons_eV": -4.836, "VASP_eV": {"Ba_sv and Pt at 400 eV": -4.335, "Ba_sv and Pt_pv at 400 eV": -4.358, "Ba_sv_GW and Pt_sv_GW at 900 eV": -4.79}}]}, "notes_on_the_results": {"doubts": ["At 0.8 Å a coupled-cluster amplitude is over 0.25, so one determinant describes the pair poorly, and MP2 and CCSD(T) are less sure there."]}, "run_times": ["a free atom's levels in PySCF, in r²SCAN and then Hartree–Fock, to choose its frozen core, 2 runs (1 atoms): 6 to 10 s each on 16 vCPUs (AMD EPYC).", "all-electron runs of a free atom in PySCF: a search of its configurations in r²SCAN, and then LDA, PBE0, ωB97M-V, Hartree–Fock, MP2 and CCSD(T), 2 runs (1 atoms): 113 to 421 s each on 16 vCPUs (AMD EPYC).", "all-electron runs of the pair at each distance in PySCF: a search of its configurations in r²SCAN, and then LDA, PBE0, ωB97M-V, Hartree–Fock, MP2 and CCSD(T) (2 atoms): 7,873 s on 32 vCPUs (AMD EPYC).", "a search of the pair's configurations, in all-electron Hartree–Fock in PySCF (2 atoms): 3,110 s on 32 vCPUs (AMD EPYC).", "all-electron runs of a free atom in PySCF, from each high-spin filling of its s and d orbitals: r²SCAN, LDA, PBE0, ωB97M-V, Hartree–Fock, MP2 and CCSD(T) (1 atoms): 360 s on 16 vCPUs (AMD EPYC).", "all-electron r²SCAN single points without spin in PySCF, of the pair and its atoms (2 atoms): 394 s on 16 vCPUs (AMD EPYC)."]}